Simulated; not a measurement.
{"formula": "ScInTeO6", "space_group": "P312", "property": "band gap", "method": {"name": "HSE06, without phonons or spin–orbit coupling, but for the values that name the coupling", "program": "dft", "known_error": "In our tests on crystals other than halides to which it gave 4 to 6 eV, HSE06 missed 14 measured band gaps by 0.4 eV on average, nearly always too narrow, and 28 edges of absorption by as much, either way."}, "notes": ["HSE06's band edges were sought on its k-mesh, at points where the ground state's bands lie at or near their edges, and where its own levels pointed to a narrower gap. So a place that symmetry doesn't fix is usually taken from those bands, and is only rough.", "The change that spin–orbit coupling makes to the gap is from HSE06 made self-consistent with it.", "Coordinates of k are in the reciprocal axes of the conventional cell."], "values": {"band_gap_eV": 4.54, "gap_type": "indirect, but nearly direct", "valence_top_at": "near k = (0, 0, 0.41)", "conduction_bottom_at": "Γ", "least_direct_gap_eV": 4.56, "least_direct_gap_at": "Γ", "band_gap_with_spin_orbit_eV": 4.54, "least_direct_gap_with_spin_orbit_eV": 4.57}, "structure": {"cell": {"a": 5.256, "c": 4.543}, "sites": [["Sc", "1a", 0, 0, 0], ["In", "1d", "1/3", "2/3", 0.5], ["Te", "1f", "2/3", "1/3", 0.5], ["O", "6l", 0.3569, 0.031, 0.7371]], "relaxed_in": "r²SCAN", "starting_structure": "a calculated one from the Alexandria database"}, "ground_state": {"method": "r²SCAN", "program": "dft", "energy_above_hull_meV_per_atom": 92, "band_gap_eV": 3.38, "band_gap_with_spin_orbit_eV": 3.39, "magnetic_order": "none"}, "run_times": {"this_property": ["HSE06 single point with band energies, 2 runs (9 atoms, 4×4×4 k-mesh): 6 s (bands at 1 k-point) and 14 s (bands at 4 k-points) on 16 vCPUs (AMD EPYC).", "HSE06+SOC single point with band energies (9 atoms, 4×4×4 k-mesh, bands at 1 k-point): 54 s on 16 vCPUs (Intel Xeon).", "Together these used 20 vCPU-minutes."]}}